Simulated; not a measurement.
{"material": "amorphous SiO₂/largely crystalline HfO₂ with an oxide layer of Nd", "family": "dipole layers between amorphous silica and largely crystalline hafnia", "design": {"dopant": "Nd", "codopant": null, "share": 50}, "added_cations_1e14_per_cm2": {"Nd": 7.26}, "method": "Learned potentials made this structure. NEP89 quenched the two films, and PET-MAD relaxed them, and then, with every mass set to 25 u, melted the middle of the stack at 5000 K, held it at 3200 K for 4.5 ps, cooled it to 1400 K in 9 ps and then to 100 K, and relaxed it. r²SCAN in our DFT code at 500 eV (PAW, Γ point, dipole correction) then relaxed it for up to 12 steps, towards 0.12 eV/Å. Atoms tagged 0 stayed where the potentials put them, and those tagged 2 moved as one body. The undoped stacks' and crystalline oxides' values were calculated beforehand in our DFT code, with the same PAW files. A threshold shift is the vacuum step of a blank, which is the same stack with a layer of HfO₂, less this stack's. The learned potential is poor for open 4f shells, so it melted La in place of Nd, and only the DFT relaxation tells the two apart. There Nd is trivalent, with its 4f electrons held in the core, so their levels are left out of the gap.", "check_against_measurements": "This method missed its check: for six elements, differences between mean shifts were 0.32 V off, where 0.25 was allowed and predicting no change gives 0.44. That supports a large change's direction, and not its size. The other quantities are unchecked. No measured shift was compared for Nd.", "limits": "There is no silicon channel, gate metal or fixed charge, and the layer was put at the interface by hand. The potentials have no explicit long-range electrostatics. PET-MAD's energies favour large dipoles more than r²SCAN's do, so it probably exaggerates differences between layers. The slab's free faces can set its gap. The melt's height is fixed by an assumed volume for each oxide, which the added thickness mostly repeats.", "note": "This is one small glass. Its step scatters from glass to glass by 0.6 to 1.2 V, depending on the layer, so only the mean of many is a prediction. A state's shares are as our DFT code divides it among the atoms, and another division would give other shares.", "caution": "Some of these results are doubtful; see the notes after them.", "zero_of_the_shifts": "The blank only adds HfO₂ to HfO₂, which should shift nothing, yet its vacuum step lies 0.26 ± 0.05 V from that of the stack with no layer, for an unknown cause. So the zero of these shifts is unsure by about that much, and those from the blank were mostly more negative than the measured ones.", "threshold_shift_of_all_cells_V": {"mean": -0.508, "standard_error": 0.069, "cells": 127, "mean_from_the_stack_with_no_layer": -0.242}, "r2SCAN": {"vacuum_step_hafnia_less_silica_eV": -1.543, "slab_gap_eV": 4.259, "highest_filled_state_shares": {"O": 0.95, "Si": 0.03, "Hf": 0.0, "Nd": 0.01}, "lowest_empty_state_shares": {"O": 0.4, "Si": 0.0, "Hf": 0.6, "Nd": 0.0}, "threshold_shift_V": -0.079, "largest_force_left_eV_per_angstrom": 0.11, "dopants": {"Nd": {"effective_coordination_number": 5.12, "oxygen_bond_angstrom": 2.367, "share_of_its_oxygens_on_Si": 0.39, "share_of_its_oxygens_on_Hf": 0.61}}, "Si_O_Si_bridges": 42, "oxygens_on_one_Si": 12, "O_O_bonds": 0}, "structure_from_the_learned_potentials": {"cell_angstrom": [10.5, 10.5, 29.0], "elements": "O Si O Si O O O Si Si Si Si O O O O O O O Si O O O O O O O O Si Si O O O Si Si Si Si O O O O O Si O Si Si O O Si O O O Si Si Si O O Si O O O O O O O O O O Si Si O O Si O O O O Hf O Hf O Hf O O O O O O O Hf O O O O Hf O Hf Hf Hf Hf Hf O O O O O O O O Hf Hf O O O O O O O O Hf Hf O O Hf O Hf O O Hf O Hf O Hf O O Hf O Hf O Hf Hf O Hf O O Nd Nd O O O O O O Nd O Nd Nd O O O O O Nd Nd Nd", "tags": "11100011011101111000110011011101001011001111000111100000000100000100000112211211111112122112122122112222121111211122211212222222211211212212112211111111111111111111", "positions_angstrom": [[8.52, 3.881, 11.602], [3.529, 0.552, 11.987], [7.332, 1.767, 12.425], [8.991, 2.382, 6.216], [5.299, 9.043, 7.115], [9.316, 6.219, 5.13], [9.728, 7.767, 17.901], [6.545, 0.325, 12.373], [4.609, 7.704, 7.698], [2.048, 4.849, 11.172], [4.88, 5.053, 12.416], [1.646, 9.637, 9.32], [9.418, 9.768, 7.477], [5.13, 0.6, 11.606], [6.898, 2.557, 9.894], [1.881, 6.405, 11.0], [4.34, 5.191, 9.354], [3.86, 3.095, 8.003], [1.38, 1.75, 6.574], [6.755, 5.609, 5.122], [10.207, 10.481, 11.875], [4.918, 7.664, 9.285], [10.026, 8.776, 5.128], [5.055, 3.831, 5.863], [3.034, 9.562, 12.307], [7.6, 9.842, 11.55], [8.08, 2.36, 7.569], [5.434, 6.235, 9.883], [9.674, 4.996, 11.303], [2.896, 8.456, 18.442], [10.437, 7.407, 7.327], [4.137, 3.687, 15.321], [5.292, 5.45, 5.796], [2.692, 6.386, 6.146], [2.439, 0.509, 9.169], [8.342, 5.941, 8.755], [6.924, 5.672, 9.56], [9.543, 5.42, 9.715], [0.071, 2.704, 6.488], [8.96, 0.892, 5.511], [2.116, 4.095, 9.728], [2.602, 9.732, 17.43], [9.629, 6.257, 12.275], [9.049, 10.167, 10.808], [9.948, 10.167, 5.979], [8.339, 5.241, 7.314], [8.464, 3.611, 5.296], [7.592, 1.503, 8.858], [8.801, 0.855, 9.729], [8.035, 4.481, 14.935], [5.233, 6.342, 11.484], [4.161, 2.634, 6.481], [5.199, 0.071, 7.63], [8.218, 5.172, 5.696], [0.951, 0.298, 5.976], [2.693, 2.35, 5.809], [10.4, 7.28, 5.696], [2.547, 5.174, 7.24], [3.906, 0.121, 8.608], [9.708, 8.889, 9.922], [8.208, 7.57, 8.596], [5.4, 6.366, 7.162], [3.919, 6.022, 5.112], [6.625, 0.3, 8.337], [1.715, 1.569, 8.138], [2.664, 1.161, 10.692], [4.995, 1.237, 6.504], [9.597, 8.398, 8.327], [3.162, 4.442, 8.567], [3.12, 7.67, 7.04], [1.366, 6.71, 5.295], [7.139, 3.043, 11.429], [1.934, 2.202, 16.489], [1.697, 9.658, 23.883], [1.698, 6.16, 23.888], [1.437, 5.938, 15.816], [3.79, 4.449, 19.666], [1.696, 2.657, 23.884], [6.396, 9.873, 18.274], [8.712, 7.915, 14.824], [3.965, 1.071, 19.807], [2.865, 6.217, 19.78], [0.038, 2.614, 20.207], [7.884, 9.521, 19.595], [10.27, 1.157, 18.018], [4.102, 4.41, 21.874], [6.496, 2.658, 16.298], [9.352, 4.415, 21.873], [2.848, 7.908, 23.459], [10.387, 9.669, 20.235], [2.464, 0.485, 18.544], [9.356, 7.908, 21.874], [3.309, 4.571, 12.217], [2.845, 0.908, 23.456], [6.623, 0.91, 22.071], [6.528, 5.986, 18.45], [0.262, 9.658, 22.354], [5.513, 6.159, 22.358], [4.186, 7.775, 19.801], [9.23, 7.962, 19.79], [9.349, 0.914, 21.871], [1.377, 4.41, 22.069], [9.388, 9.662, 23.822], [9.386, 2.662, 23.824], [9.793, 1.038, 14.864], [9.39, 6.16, 23.83], [3.904, 9.945, 16.488], [5.322, 6.038, 20.203], [6.097, 4.523, 15.505], [9.244, 4.397, 19.664], [6.627, 4.411, 22.068], [5.268, 2.686, 20.2], [8.024, 6.247, 19.736], [10.408, 4.023, 17.999], [4.098, 0.909, 21.874], [6.949, 6.159, 23.887], [4.139, 9.66, 23.832], [2.508, 4.339, 17.919], [6.567, 2.69, 18.503], [8.094, 0.91, 23.456], [5.236, 4.387, 18.205], [4.139, 6.157, 23.827], [8.098, 7.909, 23.458], [1.382, 7.909, 22.068], [2.845, 4.407, 23.458], [6.946, 2.662, 23.885], [6.629, 7.908, 22.07], [5.509, 2.661, 22.358], [6.948, 9.658, 23.884], [9.182, 0.896, 19.696], [6.325, 6.252, 16.427], [5.51, 9.658, 22.359], [8.022, 2.694, 19.961], [7.749, 1.025, 18.099], [0.26, 2.66, 22.355], [3.131, 1.45, 13.313], [8.097, 4.41, 23.457], [1.374, 0.909, 22.067], [1.303, 2.473, 18.411], [0.262, 6.16, 22.358], [7.041, 9.411, 16.503], [2.252, 4.068, 15.855], [4.104, 7.915, 21.877], [4.136, 2.659, 23.826], [1.286, 6.606, 18.016], [9.863, 5.916, 14.531], [4.972, 9.739, 20.15], [5.719, 7.893, 18.469], [0.53, 3.664, 14.691], [0.005, 6.152, 20.16], [6.171, 10.313, 13.856], [0.6, 4.179, 11.703], [4.584, 1.272, 15.333], [5.19, 1.084, 18.194], [6.509, 8.078, 14.766], [1.337, 8.542, 11.252], [7.802, 4.342, 18.05], [5.825, 3.817, 11.946], [2.728, 2.695, 19.896], [5.377, 5.547, 13.874], [1.29, 9.303, 16.636], [9.107, 2.741, 16.187], [0.65, 1.802, 13.229], [9.562, 9.616, 16.274]]}, "structure_after_r2SCAN": {"cell_angstrom": [10.5, 10.5, 29.0], "elements": "O Si O Si O O O Si Si Si Si O O O O O O O Si O O O O O O O O Si Si O O O Si Si Si Si O O O O O Si O Si Si O O Si O O O Si Si Si O O Si O O O O O O O O O O Si Si O O Si O O O O Hf O Hf O Hf O O O O O O O Hf O O O O Hf O Hf Hf Hf Hf Hf O O O O O O O O Hf Hf O O O O O O O O Hf Hf O O Hf O Hf O O Hf O Hf O Hf O O Hf O Hf O Hf Hf O Hf O O Nd Nd O O O O O O Nd O Nd Nd O O O O O Nd Nd Nd", "tags": "11100011011101111000110011011101001011001111000111100000000100000100000112211211111112122112122122112222121111211122211212222222211211212212112211111111111111111111", "positions_angstrom": [[8.49, 3.803, 11.552], [3.483, 0.444, 11.9], [7.226, 1.722, 12.404], [8.991, 2.382, 6.216], [5.299, 9.043, 7.115], [9.316, 6.219, 5.13], [9.661, 7.607, 17.574], [6.469, 0.268, 12.304], [4.609, 7.704, 7.698], [1.991, 4.836, 11.13], [4.823, 5.056, 12.361], [1.62, 9.582, 9.231], [9.418, 9.768, 7.477], [5.074, 0.544, 11.505], [6.843, 2.54, 9.874], [1.806, 6.388, 10.955], [4.333, 5.196, 9.351], [3.86, 3.095, 8.003], [1.38, 1.75, 6.574], [6.755, 5.609, 5.122], [10.204, 10.421, 11.841], [4.929, 7.67, 9.278], [10.026, 8.776, 5.128], [5.055, 3.831, 5.863], [3.019, 9.436, 12.164], [7.564, 9.815, 11.499], [8.08, 2.36, 7.569], [5.438, 6.238, 9.86], [9.645, 4.912, 11.247], [2.636, 8.227, 18.089], [10.437, 7.407, 7.327], [4.036, 3.579, 15.06], [5.292, 5.45, 5.796], [2.692, 6.386, 6.146], [2.414, 0.462, 9.129], [8.342, 5.941, 8.755], [6.924, 5.671, 9.556], [9.543, 5.357, 9.668], [0.071, 2.704, 6.488], [8.96, 0.892, 5.511], [2.096, 4.081, 9.695], [2.445, 9.53, 17.069], [9.569, 6.183, 12.199], [9.022, 10.148, 10.787], [9.948, 10.167, 5.979], [8.339, 5.241, 7.314], [8.464, 3.611, 5.296], [7.58, 1.506, 8.854], [8.791, 0.86, 9.732], [7.888, 4.368, 14.718], [5.228, 6.348, 11.458], [4.161, 2.634, 6.481], [5.199, 0.071, 7.63], [8.218, 5.172, 5.696], [0.951, 0.298, 5.976], [2.693, 2.35, 5.809], [10.4, 7.28, 5.696], [2.547, 5.174, 7.24], [3.906, 0.121, 8.608], [9.696, 8.875, 9.919], [8.208, 7.57, 8.596], [5.4, 6.366, 7.162], [3.919, 6.022, 5.112], [6.625, 0.3, 8.337], [1.715, 1.569, 8.138], [2.596, 1.093, 10.656], [4.995, 1.237, 6.504], [9.597, 8.398, 8.327], [3.162, 4.442, 8.567], [3.12, 7.67, 7.04], [1.366, 6.71, 5.295], [7.083, 3.009, 11.412], [1.915, 2.018, 16.149], [1.492, 9.486, 23.538], [1.493, 5.988, 23.542], [1.312, 5.794, 15.532], [3.618, 4.273, 19.309], [1.49, 2.486, 23.538], [6.208, 9.697, 17.954], [8.647, 7.793, 14.562], [3.775, 0.902, 19.453], [2.684, 6.025, 19.46], [-0.128, 2.435, 19.855], [7.717, 9.315, 19.25], [10.091, 0.972, 17.67], [3.897, 4.238, 21.528], [6.374, 2.486, 16.018], [9.146, 4.244, 21.527], [2.643, 7.737, 23.114], [10.223, 9.512, 19.902], [2.287, 0.269, 18.213], [9.15, 7.736, 21.529], [3.261, 4.57, 12.164], [2.639, 0.736, 23.111], [6.418, 0.739, 21.725], [6.365, 5.861, 18.176], [0.057, 9.486, 22.009], [5.308, 5.988, 22.013], [3.966, 7.61, 19.457], [9.093, 7.801, 19.436], [9.143, 0.743, 21.526], [1.172, 4.238, 21.724], [9.183, 9.49, 23.477], [9.181, 2.49, 23.478], [9.644, 0.865, 14.679], [9.185, 5.988, 23.484], [3.832, 9.739, 16.26], [5.121, 5.869, 19.875], [5.976, 4.415, 15.354], [9.087, 4.225, 19.314], [6.422, 4.239, 21.722], [5.077, 2.536, 19.859], [7.87, 6.108, 19.423], [10.234, 3.818, 17.636], [3.893, 0.738, 21.528], [6.744, 5.988, 23.541], [3.934, 9.489, 23.486], [2.337, 4.187, 17.594], [6.409, 2.529, 18.206], [7.889, 0.738, 23.11], [5.079, 4.253, 17.82], [3.934, 5.985, 23.482], [7.893, 7.737, 23.112], [1.177, 7.737, 21.722], [2.639, 4.236, 23.112], [6.741, 2.49, 23.539], [6.424, 7.736, 21.724], [5.304, 2.489, 22.012], [6.743, 9.486, 23.539], [9.01, 0.721, 19.357], [6.293, 6.19, 16.191], [5.305, 9.487, 22.013], [7.859, 2.538, 19.652], [7.56, 0.859, 17.827], [0.054, 2.488, 22.009], [3.061, 1.302, 13.242], [7.891, 4.238, 23.112], [1.168, 0.737, 21.722], [1.137, 2.26, 18.042], [0.056, 5.989, 22.012], [6.958, 9.201, 16.268], [2.136, 3.94, 15.554], [3.899, 7.743, 21.531], [3.931, 2.487, 23.481], [1.136, 6.383, 17.734], [9.721, 5.773, 14.39], [4.756, 9.574, 19.806], [5.502, 7.734, 18.167], [0.331, 3.506, 14.526], [-0.153, 5.96, 19.806], [6.043, 10.197, 13.751], [0.571, 4.118, 11.648], [4.456, 1.164, 15.202], [5.006, 0.957, 17.848], [6.448, 7.913, 14.5], [1.288, 8.515, 11.165], [7.63, 4.187, 17.75], [5.79, 3.819, 11.942], [2.548, 2.519, 19.526], [5.264, 5.597, 13.82], [1.178, 9.198, 16.172], [8.905, 2.598, 15.898], [0.632, 1.625, 13.206], [9.429, 9.458, 15.987]]}, "notes_on_the_results": {"known_limit": "Where our DFT code holds a lanthanide's 4f shell in the core, it uses pslibrary's PAW files with an added f projector. That projector was set by agreement with VASP, so a repeat in VASP isn't wholly independent. "}, "run_times": ["melt and quench of 2 cells with the learned potential PET-MAD, 64 runs (164 atoms): 2,869 to 5,592 s each on 4 vCPUs (AMD EPYC, Intel Xeon).", "r²SCAN relaxation in our DFT code, 127 runs (164 atoms): 146 to 1,504 s each on 16 vCPUs (AMD EPYC, Intel Xeon).", "HSE06 single point in our DFT code, 4 runs (164 atoms): 504 to 680 s each on 16 vCPUs (AMD EPYC, Intel Xeon)."]}